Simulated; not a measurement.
{"material": "amorphous Ge₀.₉Ga₀.₁O₁.₉₅ on 4H-SiC", "family": "amorphous insulators on GaN and silicon carbide", "design": {"channel": "4H-SiC", "host": "Ge", "guest": "Ga", "share": 0.1, "nitrogen": 0}, "what": "one periodic stack of amorphous Ge₀.₉Ga₀.₁O₁.₉₅ and 4H-SiC(0001), with two interfaces", "formula": "Ga4C120Ge33H24O84Si120", "method": "Quenched from the melt with the learned potential PET-MAD, and partly relaxed in r²SCAN with the channel's inner planes held. The barriers use this stack's line-up, HSE06 edges for the channel, and dielectric-dependent PBE0 edges for the vibrating glass. The channel is two mirrored halves, whose backs are capped with hydrogen and face each other across a gap.", "check_against_measurements": {"summary": "Barriers for holes were compared with 18 photoemission values from three groups, mostly of simple oxides on GaN. A change of insulator within one group's values was 0.63 eV off, against 1.03 eV for predicting no change, but among the metal oxides alone it was hardly better than predicting no change. Barriers for electrons failed the same check (1.6 eV off, no better than no change), and oxynitrides, the interface's own dipole and the other properties are unchecked.", "properties": {"barrier for holes": {"bar": "missed, with an error in a change of 0.63 eV, where 0.5 was allowed and predicting no change gives 1.03", "least_change_taken_as_resolved": "0.65 eV"}}, "failed": {"barrier for electrons": "an error in a change of 1.63 eV, against a bar of 0.50 and 1.60 for predicting no change"}}, "known_limit": "Against 12 measured cases on GaN and SiC, ten of this method's conduction edges were within about 0.8 eV, as often high as low. MgO's was about 3 eV too low, and that of an oxide of Al and Ti 1.5 eV too high. So a change in the barrier for electrons between insulators was no better than predicting none.", "caveats": ["By our own rule, a cell is partly crystallised if its cations' strongest Bragg peak is over half a perfect crystal's. Glassy ones have 0.15 to 0.4 of it, and some lie between.", "The hybrid's gaps of these glasses can miss those of real films by about 2 eV either way. Silica's is 9.9 eV against a measured 8.9 (Afanas'ev and Stesmans, 2000), and MgO's barriers on GaN are 2.3 eV for holes and 0.1 for electrons, against a measured 1.2 and 2.8 (Supardan and colleagues, 2019)."], "quench_ps": 14.4, "partly_crystallised": false, "strongest_bragg_peak_of_the_cations": 0.311, "barriers_ev": {"electrons": 0.581, "holes": 2.909}, "r2scan_gap_at_one_k_point_ev": 2.574, "largest_force_left_ev_angstrom": 0.061, "structure_from_learned_potential": {"lattice_angstrom": [[9.228, 5.328, 0.0], [-9.228, 5.328, 0.0], [0.0, 0.0, 47.293]], "sites_fractional": [["Si", 0.0028, 0.5097, 0.5802], ["Si", 0.1693, 0.8404, 0.5777], ["Si", 0.0046, 0.007, 0.5784], ["Si", 0.1683, 0.3363, 0.5781], ["Si", 0.3286, 0.6675, 0.5799], ["Si", 0.3346, 0.1719, 0.5788], ["Si", 0.5001, 0.5083, 0.5798], ["Si", 0.6702, 0.8378, 0.5778], ["Si", 0.5016, 0.009, 0.5808], ["Si", 0.6692, 0.3352, 0.5798], ["Si", 0.838, 0.6717, 0.58], ["Si", 0.8278, 0.165, 0.581], ["C", 0.1672, 0.6711, 0.5654], ["C", 0.3364, 0.006, 0.566], ["C", 0.169, 0.1712, 0.5646], ["C", 0.3331, 0.5043, 0.5657], ["C", 0.499, 0.8369, 0.5678], ["C", 0.5029, 0.3399, 0.5673], ["C", 0.67, 0.6701, 0.5664], ["C", 0.8361, 0.0059, 0.5661], ["C", 0.6677, 0.1691, 0.5658], ["C", 0.8349, 0.5038, 0.5668], ["C", 0.0007, 0.8381, 0.5656], ["C", 0.9974, 0.3363, 0.5684], ["Si", 0.1667, 0.667, 0.5259], ["Si", 0.3343, 0.0012, 0.5262], ["Si", 0.1672, 0.1672, 0.5256], ["Si", 0.3334, 0.5007, 0.5261], ["Si", 0.4992, 0.834, 0.5269], ["Si", 0.5005, 0.3346, 0.5267], ["Si", 0.6674, 0.6668, 0.5263], ["Si", 0.8339, 0.0016, 0.5261], ["Si", 0.6669, 0.1668, 0.5263], ["Si", 0.8337, 0.5006, 0.5266], ["Si", 0.9997, 0.8339, 0.526], ["Si", 0.9987, 0.3337, 0.527], ["C", 0.1667, 0.5, 0.513], ["C", 0.3333, 0.8333, 0.513], ["C", 0.1667, 1.0, 0.513], ["C", 0.3333, 0.3333, 0.513], ["C", 0.5, 0.6667, 0.513], ["C", 0.5, 0.1667, 0.513], ["C", 0.6667, 0.5, 0.513], ["C", 0.8333, 0.8333, 0.513], ["C", 0.6667, 1.0, 0.513], ["C", 0.8333, 0.3333, 0.513], ["C", 0.0, 0.6667, 0.513], ["C", 0.0, 0.1667, 0.513], ["Si", 0.1667, 0.5, 0.473], ["Si", 0.3333, 0.8333, 0.473], ["Si", 0.1667, 1.0, 0.473], ["Si", 0.3333, 0.3333, 0.473], ["Si", 0.5, 0.6667, 0.473], ["Si", 0.5, 0.1667, 0.473], ["Si", 0.6667, 0.5, 0.473], ["Si", 0.8333, 0.8333, 0.473], ["Si", 0.6667, 1.0, 0.473], ["Si", 0.8333, 0.3333, 0.473], ["Si", 0.0, 0.6667, 0.473], ["Si", 0.0, 0.1667, 0.473], ["C", 0.1667, 0.6667, 0.4596], ["C", 0.3333, 0.0, 0.4596], ["C", 0.1667, 0.1667, 0.4596], ["C", 0.3333, 0.5, 0.4596], ["C", 0.5, 0.8333, 0.4596], ["C", 0.5, 0.3333, 0.4596], ["C", 0.6667, 0.6667, 0.4596], ["C", 0.8333, 0.0, 0.4596], ["C", 0.6667, 0.1667, 0.4596], ["C", 0.8333, 0.5, 0.4596], ["C", 0.0, 0.8333, 0.4596], ["C", 0.0, 0.3333, 0.4596], ["Si", 0.1667, 0.6667, 0.4197], ["Si", 0.3333, 0.0, 0.4197], ["Si", 0.1667, 0.1667, 0.4197], ["Si", 0.3333, 0.5, 0.4197], ["Si", 0.5, 0.8333, 0.4197], ["Si", 0.5, 0.3333, 0.4197], ["Si", 0.6667, 0.6667, 0.4197], ["Si", 0.8333, 0.0, 0.4197], ["Si", 0.6667, 0.1667, 0.4197], ["Si", 0.8333, 0.5, 0.4197], ["Si", 0.0, 0.8333, 0.4197], ["Si", 0.0, 0.3333, 0.4197], ["C", 1.0, 0.5, 0.4065], ["C", 0.1667, 0.8333, 0.4065], ["C", 0.0, 0.0, 0.4065], ["C", 0.1667, 0.3333, 0.4065], ["C", 0.3333, 0.6667, 0.4065], ["C", 0.3333, 0.1667, 0.4065], ["C", 0.5, 0.5, 0.4065], ["C", 0.6667, 0.8333, 0.4065], ["C", 0.5, 1.0, 0.4065], ["C", 0.6667, 0.3333, 0.4065], ["C", 0.8333, 0.6667, 0.4065], ["C", 0.8333, 0.1667, 0.4065], ["Si", 1.0, 0.5, 0.3665], ["Si", 0.1667, 0.8333, 0.3665], ["Si", 0.0, 0.0, 0.3665], ["Si", 0.1667, 0.3333, 0.3665], ["Si", 0.3333, 0.6667, 0.3665], ["Si", 0.3333, 0.1667, 0.3665], ["Si", 0.5, 0.5, 0.3665], ["Si", 0.6667, 0.8333, 0.3665], ["Si", 0.5, 1.0, 0.3665], ["Si", 0.6667, 0.3333, 0.3665], ["Si", 0.8333, 0.6667, 0.3665], ["Si", 0.8333, 0.1667, 0.3665], ["C", 0.1667, 0.6667, 0.3532], ["C", 0.3333, 0.0, 0.3532], ["C", 0.1667, 0.1667, 0.3532], ["C", 0.3333, 0.5, 0.3532], ["C", 0.5, 0.8333, 0.3532], ["C", 0.5, 0.3333, 0.3532], ["C", 0.6667, 0.6667, 0.3532], ["C", 0.8333, 0.0, 0.3532], ["C", 0.6667, 0.1667, 0.3532], ["C", 0.8333, 0.5, 0.3532], ["C", 0.0, 0.8333, 0.3532], ["C", 0.0, 0.3333, 0.3532], ["H", 0.1667, 0.6667, 0.3305], ["H", 0.3333, 0.0, 0.3305], ["H", 0.1667, 0.1667, 0.3305], ["H", 0.3333, 0.5, 0.3305], ["H", 0.5, 0.8333, 0.3305], ["H", 0.5, 0.3333, 0.3305], ["H", 0.6667, 0.6667, 0.3305], ["H", 0.8333, 0.0, 0.3305], ["H", 0.6667, 0.1667, 0.3305], ["H", 0.8333, 0.5, 0.3305], ["H", 0.0, 0.8333, 0.3305], ["H", 0.0, 0.3333, 0.3305], ["Si", 0.9995, 0.5012, 0.0005], ["Si", 0.165, 0.8293, 0.9994], ["Si", 0.9965, 0.0008, 0.0009], ["Si", 0.1681, 0.336, 0.9997], ["Si", 0.3292, 0.6641, 0.0005], ["Si", 0.3284, 0.1656, 0.0006], ["Si", 0.4991, 0.5034, 0.0003], ["Si", 0.6692, 0.832, 0.9978], ["Si", 0.495, 0.0007, 0.9995], ["Si", 0.6682, 0.3364, 0.9996], ["Si", 0.8316, 0.6634, 0.0007], ["Si", 0.827, 0.1655, 1.0], ["C", 0.1654, 0.6656, 0.014], ["C", 0.3289, 0.9985, 0.0133], ["C", 0.1637, 0.1677, 0.0136], ["C", 0.3331, 0.5008, 0.0139], ["C", 0.4999, 0.8331, 0.0113], ["C", 0.4987, 0.3345, 0.0123], ["C", 0.6663, 0.6669, 0.0134], ["C", 0.8296, 0.9995, 0.0131], ["C", 0.6621, 0.1669, 0.0132], ["C", 0.8337, 0.4995, 0.0141], ["C", 0.9991, 0.833, 0.0126], ["C", 0.9982, 0.3327, 0.0124], ["Si", 0.1665, 0.6665, 0.0535], ["Si", 0.3324, 0.9995, 0.0531], ["Si", 0.1661, 0.167, 0.0533], ["Si", 0.3334, 0.5002, 0.0535], ["Si", 0.5004, 0.8334, 0.0524], ["Si", 0.5001, 0.3337, 0.0528], ["Si", 0.6665, 0.6669, 0.0531], ["Si", 0.8322, 0.9996, 0.053], ["Si", 0.6657, 0.1667, 0.0531], ["Si", 0.8334, 0.4998, 0.0535], ["Si", 0.0001, 0.8333, 0.0529], ["Si", 0.9997, 0.3331, 0.0528], ["C", 0.1667, 0.5, 0.0664], ["C", 0.3333, 0.8333, 0.0664], ["C", 0.1667, 1.0, 0.0664], ["C", 0.3333, 0.3333, 0.0664], ["C", 0.5, 0.6667, 0.0664], ["C", 0.5, 0.1667, 0.0664], ["C", 0.6667, 0.5, 0.0664], ["C", 0.8333, 0.8333, 0.0664], ["C", 0.6667, 1.0, 0.0664], ["C", 0.8333, 0.3333, 0.0664], ["C", 0.0, 0.6667, 0.0664], ["C", 0.0, 0.1667, 0.0664], ["Si", 0.1667, 0.5, 0.1065], ["Si", 0.3333, 0.8333, 0.1065], ["Si", 0.1667, 1.0, 0.1065], ["Si", 0.3333, 0.3333, 0.1065], ["Si", 0.5, 0.6667, 0.1065], ["Si", 0.5, 0.1667, 0.1065], ["Si", 0.6667, 0.5, 0.1065], ["Si", 0.8333, 0.8333, 0.1065], ["Si", 0.6667, 1.0, 0.1065], ["Si", 0.8333, 0.3333, 0.1065], ["Si", 0.0, 0.6667, 0.1065], ["Si", 0.0, 0.1667, 0.1065], ["C", 0.1667, 0.6667, 0.1198], ["C", 0.3333, 0.0, 0.1198], ["C", 0.1667, 0.1667, 0.1198], ["C", 0.3333, 0.5, 0.1198], ["C", 0.5, 0.8333, 0.1198], ["C", 0.5, 0.3333, 0.1198], ["C", 0.6667, 0.6667, 0.1198], ["C", 0.8333, 0.0, 0.1198], ["C", 0.6667, 0.1667, 0.1198], ["C", 0.8333, 0.5, 0.1198], ["C", 0.0, 0.8333, 0.1198], ["C", 0.0, 0.3333, 0.1198], ["Si", 0.1667, 0.6667, 0.1597], ["Si", 0.3333, 0.0, 0.1597], ["Si", 0.1667, 0.1667, 0.1597], ["Si", 0.3333, 0.5, 0.1597], ["Si", 0.5, 0.8333, 0.1597], ["Si", 0.5, 0.3333, 0.1597], ["Si", 0.6667, 0.6667, 0.1597], ["Si", 0.8333, 0.0, 0.1597], ["Si", 0.6667, 0.1667, 0.1597], ["Si", 0.8333, 0.5, 0.1597], ["Si", 0.0, 0.8333, 0.1597], ["Si", 0.0, 0.3333, 0.1597], ["C", 1.0, 0.5, 0.1729], ["C", 0.1667, 0.8333, 0.1729], ["C", 0.0, 0.0, 0.1729], ["C", 0.1667, 0.3333, 0.1729], ["C", 0.3333, 0.6667, 0.1729], ["C", 0.3333, 0.1667, 0.1729], ["C", 0.5, 0.5, 0.1729], ["C", 0.6667, 0.8333, 0.1729], ["C", 0.5, 1.0, 0.1729], ["C", 0.6667, 0.3333, 0.1729], ["C", 0.8333, 0.6667, 0.1729], ["C", 0.8333, 0.1667, 0.1729], ["Si", 1.0, 0.5, 0.213], ["Si", 0.1667, 0.8333, 0.213], ["Si", 0.0, 0.0, 0.213], ["Si", 0.1667, 0.3333, 0.213], ["Si", 0.3333, 0.6667, 0.213], ["Si", 0.3333, 0.1667, 0.213], ["Si", 0.5, 0.5, 0.213], ["Si", 0.6667, 0.8333, 0.213], ["Si", 0.5, 1.0, 0.213], ["Si", 0.6667, 0.3333, 0.213], ["Si", 0.8333, 0.6667, 0.213], ["Si", 0.8333, 0.1667, 0.213], ["C", 0.1667, 0.6667, 0.2263], ["C", 0.3333, 0.0, 0.2263], ["C", 0.1667, 0.1667, 0.2263], ["C", 0.3333, 0.5, 0.2263], ["C", 0.5, 0.8333, 0.2263], ["C", 0.5, 0.3333, 0.2263], ["C", 0.6667, 0.6667, 0.2263], ["C", 0.8333, 0.0, 0.2263], ["C", 0.6667, 0.1667, 0.2263], ["C", 0.8333, 0.5, 0.2263], ["C", 0.0, 0.8333, 0.2263], ["C", 0.0, 0.3333, 0.2263], ["H", 0.1667, 0.6667, 0.2489], ["H", 0.3333, 0.0, 0.2489], ["H", 0.1667, 0.1667, 0.2489], ["H", 0.3333, 0.5, 0.2489], ["H", 0.5, 0.8333, 0.2489], ["H", 0.5, 0.3333, 0.2489], ["H", 0.6667, 0.6667, 0.2489], ["H", 0.8333, 0.0, 0.2489], ["H", 0.6667, 0.1667, 0.2489], ["H", 0.8333, 0.5, 0.2489], ["H", 0.0, 0.8333, 0.2489], ["H", 0.0, 0.3333, 0.2489], ["Ge", 0.7516, 0.5805, 0.7746], ["Ge", 0.1655, 0.1508, 0.8001], ["Ge", 0.328, 0.4906, 0.9433], ["O", 0.319, 0.16, 0.9665], ["O", 0.999, 0.008, 0.9665], ["Ge", 0.488, 0.5903, 0.6473], ["O", 0.9906, 0.069, 0.8143], ["O", 0.0591, 0.285, 0.8574], ["Ge", 0.8975, 0.5902, 0.8352], ["O", 0.6054, 0.0488, 0.9146], ["O", 0.5922, 0.7724, 0.6607], ["O", 0.9155, 0.4191, 0.713], ["O", 0.8302, 0.6155, 0.8671], ["O", 0.9072, 0.6106, 0.756], ["O", 0.8291, 0.3219, 0.7695], ["O", 0.0004, 0.5152, 0.9653], ["O", 0.1931, 0.2085, 0.664], ["O", 0.6857, 0.8372, 0.6119], ["O", 0.9263, 0.9839, 0.8685], ["O", 0.3669, 0.7811, 0.6923], ["O", 0.1696, 0.8601, 0.7166], ["Ge", 0.9047, 0.7001, 0.8993], ["O", 0.6757, 0.449, 0.7129], ["O", 0.1241, 0.159, 0.7648], ["O", 0.7953, 0.137, 0.6169], ["O", 0.7322, 0.5505, 0.9189], ["O", 0.3234, 0.1745, 0.6134], ["O", 0.564, 0.502, 0.6651], ["O", 0.8398, 0.8148, 0.9185], ["O", 0.8657, 0.4138, 0.8339], ["O", 0.2755, 0.3182, 0.8172], ["Ge", 0.7327, 0.3291, 0.7017], ["Ge", 0.1671, 0.5482, 0.6401], ["O", 0.6122, 0.3964, 0.7709], ["Ge", 0.638, 0.572, 0.698], ["O", 0.5314, 0.1902, 0.8349], ["Ge", 0.2381, 0.3217, 0.8531], ["Ge", 0.9253, 0.8933, 0.6826], ["O", 0.8793, 0.1052, 0.9164], ["Ge", 0.1682, 0.6723, 0.9419], ["O", 0.799, 0.626, 0.81], ["Ge", 0.3375, 0.6058, 0.8913], ["O", 0.5088, 0.5931, 0.7168], ["O", 0.172, 0.3285, 0.6127], ["O", 0.3834, 0.888, 0.8199], ["Ga", 0.1576, 0.3467, 0.6791], ["O", 0.1078, 0.0702, 0.9172], ["Ga", 0.672, 0.6644, 0.942], ["O", 0.6578, 0.8921, 0.7225], ["O", 0.7587, 0.0965, 0.8423], ["O", 0.25, 0.0467, 0.8035], ["Ga", 0.5587, 0.8789, 0.691], ["O", 0.3104, 0.6532, 0.6145], ["O", 0.0426, 0.3915, 0.6579], ["Ge", 0.7707, 0.1711, 0.9306], ["Ga", 0.7166, 0.2376, 0.8375], ["Ge", 0.6556, 0.178, 0.636], ["O", 0.1389, 0.6917, 0.6582], ["Ge", 0.725, 0.9473, 0.6411], ["O", 0.1981, 0.5266, 0.9192], ["Ge", 0.4174, 0.06, 0.8104], ["O", 0.5227, 0.0975, 0.7794], ["O", 0.4693, 0.6356, 0.9188], ["O", 0.6796, 0.3255, 0.6139], ["O", 0.0459, 0.022, 0.7061], ["O", 0.3112, 0.5285, 0.6602], ["Ge", 0.9266, 0.1123, 0.8448], ["Ge", 0.5796, 0.7325, 0.743], ["Ge", 0.0941, 0.0131, 0.88], ["O", 0.701, 0.7056, 0.7634], ["O", 0.02, 0.5424, 0.6151], ["Ge", 0.0232, 0.7303, 0.6332], ["O", 0.4879, 0.0077, 0.9654], ["O", 0.4963, 0.5231, 0.965], ["O", 0.3045, 0.7097, 0.8673], ["O", 0.1684, 0.8115, 0.9651], ["O", 0.2428, 0.164, 0.8657], ["Ge", 0.9512, 0.475, 0.749], ["O", 0.7983, 0.7378, 0.6988], ["O", 0.1871, 0.3504, 0.9654], ["O", 0.9961, 0.6321, 0.9222], ["O", 0.2617, 0.5863, 0.8106], ["O", 0.4966, 0.5283, 0.6138], ["O", 0.8265, 0.3464, 0.9201], ["O", 0.3563, 0.4838, 0.8688], ["O", 0.6256, 0.1896, 0.7258], ["Ge", 0.9261, 0.992, 0.9335], ["O", 0.1535, 0.3447, 0.7165], ["Ge", 0.254, 0.718, 0.8319], ["O", 0.0227, 0.8425, 0.6602], ["Ge", 0.8276, 0.4848, 0.9426], ["O", 0.3345, 0.4439, 0.7641], ["O", 0.8184, 0.6428, 0.9663], ["Ge", 0.6425, 0.2525, 0.7613], ["O", 0.0843, 0.7053, 0.8303], ["O", 0.376, 0.0987, 0.915], ["O", 0.1698, 0.847, 0.6119], ["O", 0.7005, 0.2927, 0.6659], ["O", 0.3136, 0.0229, 0.6765], ["Ge", 0.2873, 0.5745, 0.7741], ["Ge", 0.4352, 0.9854, 0.9299], ["O", 0.5095, 0.0322, 0.6152], ["Ge", 0.2219, 0.0458, 0.7069], ["O", 0.3366, 0.3537, 0.9211], ["Ge", 0.1743, 0.1767, 0.6286], ["O", 0.314, 0.8066, 0.9204], ["O", 0.6882, 0.8247, 0.9634], ["O", 0.3054, 0.6415, 0.9656], ["O", 0.8577, 0.6774, 0.6149], ["O", 0.1333, 0.5474, 0.7558], ["O", 0.6371, 0.0249, 0.6609], ["O", 0.3288, 0.211, 0.7243], ["O", 0.0195, 0.0261, 0.613], ["O", 0.8141, 0.1584, 0.966], ["Ge", 0.2451, 0.8358, 0.6853], ["O", 0.6845, 0.3504, 0.9652], ["Ge", 0.2384, 0.295, 0.7414], ["Ge", 0.2926, 0.1831, 0.9315], ["O", 0.8744, 0.9984, 0.6624], ["O", 0.441, 0.7337, 0.7627], ["O", 0.0764, 0.8461, 0.8856]]}, "structure_after_r2scan": {"lattice_angstrom": [[9.228, 5.328, 0.0], [-9.228, 5.328, 0.0], [0.0, 0.0, 47.293]], "sites_fractional": [["Si", 0.0019, 0.5059, 0.5799], ["Si", 0.1687, 0.8375, 0.5782], ["Si", 0.0037, 0.0034, 0.5784], ["Si", 0.1684, 0.3336, 0.5782], ["Si", 0.3287, 0.6638, 0.5799], ["Si", 0.3348, 0.1694, 0.5788], ["Si", 0.5005, 0.5047, 0.5795], ["Si", 0.6698, 0.8348, 0.5779], ["Si", 0.5014, 0.0052, 0.5807], ["Si", 0.6688, 0.332, 0.5799], ["Si", 0.8373, 0.6683, 0.5798], ["Si", 0.8281, 0.1624, 0.5809], ["C", 0.1671, 0.6687, 0.5656], ["C", 0.3359, 0.003, 0.5663], ["C", 0.1685, 0.1686, 0.5648], ["C", 0.3333, 0.5014, 0.5657], ["C", 0.4988, 0.8339, 0.5679], ["C", 0.503, 0.337, 0.5672], ["C", 0.6695, 0.6676, 0.5663], ["C", 0.8356, 0.0028, 0.5661], ["C", 0.6675, 0.1663, 0.5658], ["C", 0.8342, 0.5006, 0.5667], ["C", 0.0006, 0.8355, 0.5657], ["C", 0.9979, 0.334, 0.5684], ["Si", 0.1667, 0.6668, 0.5261], ["Si", 0.3341, 0.0006, 0.5263], ["Si", 0.1671, 0.1668, 0.5256], ["Si", 0.3334, 0.5002, 0.5261], ["Si", 0.4991, 0.8334, 0.5269], ["Si", 0.5006, 0.3341, 0.5267], ["Si", 0.6674, 0.6664, 0.5263], ["Si", 0.8339, 0.001, 0.5262], ["Si", 0.6668, 0.1663, 0.5263], ["Si", 0.8335, 0.5, 0.5265], ["Si", 0.9997, 0.8336, 0.5261], ["Si", 0.9988, 0.3333, 0.5269], ["C", 0.1667, 0.5, 0.513], ["C", 0.3333, 0.8333, 0.513], ["C", 0.1667, 1.0, 0.513], ["C", 0.3333, 0.3333, 0.513], ["C", 0.5, 0.6667, 0.513], ["C", 0.5, 0.1667, 0.513], ["C", 0.6667, 0.5, 0.513], ["C", 0.8333, 0.8333, 0.513], ["C", 0.6667, 1.0, 0.513], ["C", 0.8333, 0.3333, 0.513], ["C", 0.0, 0.6667, 0.513], ["C", 0.0, 0.1667, 0.513], ["Si", 0.1667, 0.5, 0.473], ["Si", 0.3333, 0.8333, 0.473], ["Si", 0.1667, 1.0, 0.473], ["Si", 0.3333, 0.3333, 0.473], ["Si", 0.5, 0.6667, 0.473], ["Si", 0.5, 0.1667, 0.473], ["Si", 0.6667, 0.5, 0.473], ["Si", 0.8333, 0.8333, 0.473], ["Si", 0.6667, 1.0, 0.473], ["Si", 0.8333, 0.3333, 0.473], ["Si", 0.0, 0.6667, 0.473], ["Si", 0.0, 0.1667, 0.473], ["C", 0.1667, 0.6667, 0.4596], ["C", 0.3333, 0.0, 0.4596], ["C", 0.1667, 0.1667, 0.4596], ["C", 0.3333, 0.5, 0.4596], ["C", 0.5, 0.8333, 0.4596], ["C", 0.5, 0.3333, 0.4596], ["C", 0.6667, 0.6667, 0.4596], ["C", 0.8333, 0.0, 0.4596], ["C", 0.6667, 0.1667, 0.4596], ["C", 0.8333, 0.5, 0.4596], ["C", 0.0, 0.8333, 0.4596], ["C", 0.0, 0.3333, 0.4596], ["Si", 0.1667, 0.6667, 0.4197], ["Si", 0.3333, 0.0, 0.4197], ["Si", 0.1667, 0.1667, 0.4197], ["Si", 0.3333, 0.5, 0.4197], ["Si", 0.5, 0.8333, 0.4197], ["Si", 0.5, 0.3333, 0.4197], ["Si", 0.6667, 0.6667, 0.4197], ["Si", 0.8333, 0.0, 0.4197], ["Si", 0.6667, 0.1667, 0.4197], ["Si", 0.8333, 0.5, 0.4197], ["Si", 0.0, 0.8333, 0.4197], ["Si", 0.0, 0.3333, 0.4197], ["C", 1.0, 0.5, 0.4065], ["C", 0.1667, 0.8333, 0.4065], ["C", 0.0, 0.0, 0.4065], ["C", 0.1667, 0.3333, 0.4065], ["C", 0.3333, 0.6667, 0.4065], ["C", 0.3333, 0.1667, 0.4065], ["C", 0.5, 0.5, 0.4065], ["C", 0.6667, 0.8333, 0.4065], ["C", 0.5, 1.0, 0.4065], ["C", 0.6667, 0.3333, 0.4065], ["C", 0.8333, 0.6667, 0.4065], ["C", 0.8333, 0.1667, 0.4065], ["Si", 1.0, 0.5, 0.3665], ["Si", 0.1667, 0.8333, 0.3665], ["Si", 0.0, 0.0, 0.3665], ["Si", 0.1667, 0.3333, 0.3665], ["Si", 0.3333, 0.6667, 0.3665], ["Si", 0.3333, 0.1667, 0.3665], ["Si", 0.5, 0.5, 0.3665], ["Si", 0.6667, 0.8333, 0.3665], ["Si", 0.5, 1.0, 0.3665], ["Si", 0.6667, 0.3333, 0.3665], ["Si", 0.8333, 0.6667, 0.3665], ["Si", 0.8333, 0.1667, 0.3665], ["C", 0.1667, 0.6667, 0.3532], ["C", 0.3333, 0.0, 0.3532], ["C", 0.1667, 0.1667, 0.3532], ["C", 0.3333, 0.5, 0.3532], ["C", 0.5, 0.8333, 0.3532], ["C", 0.5, 0.3333, 0.3532], ["C", 0.6667, 0.6667, 0.3532], ["C", 0.8333, 0.0, 0.3532], ["C", 0.6667, 0.1667, 0.3532], ["C", 0.8333, 0.5, 0.3532], ["C", 0.0, 0.8333, 0.3532], ["C", 0.0, 0.3333, 0.3532], ["H", 0.1667, 0.6667, 0.3305], ["H", 0.3333, 0.0, 0.3305], ["H", 0.1667, 0.1667, 0.3305], ["H", 0.3333, 0.5, 0.3305], ["H", 0.5, 0.8333, 0.3305], ["H", 0.5, 0.3333, 0.3305], ["H", 0.6667, 0.6667, 0.3305], ["H", 0.8333, 0.0, 0.3305], ["H", 0.6667, 0.1667, 0.3305], ["H", 0.8333, 0.5, 0.3305], ["H", 0.0, 0.8333, 0.3305], ["H", 0.0, 0.3333, 0.3305], ["Si", 0.9994, 0.4992, 0.0009], ["Si", 0.1654, 0.8278, 0.9994], ["Si", 0.9972, 0.9993, 0.0009], ["Si", 0.1683, 0.3339, 1.0], ["Si", 0.3291, 0.6624, 0.0006], ["Si", 0.3287, 0.1635, 0.0007], ["Si", 0.4991, 0.5015, 0.0005], ["Si", 0.67, 0.8305, 0.9978], ["Si", 0.4957, 0.9992, 0.9996], ["Si", 0.6683, 0.3344, 0.9998], ["Si", 0.8316, 0.6616, 0.0009], ["Si", 0.8276, 0.1635, 0.0001], ["C", 0.1656, 0.6641, 0.0141], ["C", 0.3296, 0.997, 0.0133], ["C", 0.1642, 0.1659, 0.0136], ["C", 0.3333, 0.4996, 0.014], ["C", 0.5002, 0.8315, 0.0111], ["C", 0.4987, 0.3328, 0.0122], ["C", 0.6664, 0.6652, 0.0134], ["C", 0.8303, 0.9982, 0.0131], ["C", 0.6628, 0.1652, 0.0132], ["C", 0.8337, 0.498, 0.0143], ["C", 0.9993, 0.8316, 0.0125], ["C", 0.9984, 0.3309, 0.0124], ["Si", 0.1665, 0.6663, 0.0535], ["Si", 0.3324, 0.9991, 0.0531], ["Si", 0.1661, 0.1666, 0.0533], ["Si", 0.3334, 0.5, 0.0535], ["Si", 0.5005, 0.833, 0.0523], ["Si", 0.5, 0.3333, 0.0528], ["Si", 0.6665, 0.6667, 0.0532], ["Si", 0.8322, 0.9992, 0.053], ["Si", 0.6657, 0.1664, 0.053], ["Si", 0.8334, 0.4994, 0.0536], ["Si", 0.0002, 0.833, 0.0529], ["Si", 0.9997, 0.3327, 0.0529], ["C", 0.1667, 0.5, 0.0664], ["C", 0.3333, 0.8333, 0.0664], ["C", 0.1667, 1.0, 0.0664], ["C", 0.3333, 0.3333, 0.0664], ["C", 0.5, 0.6667, 0.0664], ["C", 0.5, 0.1667, 0.0664], ["C", 0.6667, 0.5, 0.0664], ["C", 0.8333, 0.8333, 0.0664], ["C", 0.6667, 1.0, 0.0664], ["C", 0.8333, 0.3333, 0.0664], ["C", 0.0, 0.6667, 0.0664], ["C", 0.0, 0.1667, 0.0664], ["Si", 0.1667, 0.5, 0.1065], ["Si", 0.3333, 0.8333, 0.1065], ["Si", 0.1667, 1.0, 0.1065], ["Si", 0.3333, 0.3333, 0.1065], ["Si", 0.5, 0.6667, 0.1065], ["Si", 0.5, 0.1667, 0.1065], ["Si", 0.6667, 0.5, 0.1065], ["Si", 0.8333, 0.8333, 0.1065], ["Si", 0.6667, 1.0, 0.1065], ["Si", 0.8333, 0.3333, 0.1065], ["Si", 0.0, 0.6667, 0.1065], ["Si", 0.0, 0.1667, 0.1065], ["C", 0.1667, 0.6667, 0.1198], ["C", 0.3333, 0.0, 0.1198], ["C", 0.1667, 0.1667, 0.1198], ["C", 0.3333, 0.5, 0.1198], ["C", 0.5, 0.8333, 0.1198], ["C", 0.5, 0.3333, 0.1198], ["C", 0.6667, 0.6667, 0.1198], ["C", 0.8333, 0.0, 0.1198], ["C", 0.6667, 0.1667, 0.1198], ["C", 0.8333, 0.5, 0.1198], ["C", 0.0, 0.8333, 0.1198], ["C", 0.0, 0.3333, 0.1198], ["Si", 0.1667, 0.6667, 0.1597], ["Si", 0.3333, 0.0, 0.1597], ["Si", 0.1667, 0.1667, 0.1597], ["Si", 0.3333, 0.5, 0.1597], ["Si", 0.5, 0.8333, 0.1597], ["Si", 0.5, 0.3333, 0.1597], ["Si", 0.6667, 0.6667, 0.1597], ["Si", 0.8333, 0.0, 0.1597], ["Si", 0.6667, 0.1667, 0.1597], ["Si", 0.8333, 0.5, 0.1597], ["Si", 0.0, 0.8333, 0.1597], ["Si", 0.0, 0.3333, 0.1597], ["C", 1.0, 0.5, 0.1729], ["C", 0.1667, 0.8333, 0.1729], ["C", 0.0, 0.0, 0.1729], ["C", 0.1667, 0.3333, 0.1729], ["C", 0.3333, 0.6667, 0.1729], ["C", 0.3333, 0.1667, 0.1729], ["C", 0.5, 0.5, 0.1729], ["C", 0.6667, 0.8333, 0.1729], ["C", 0.5, 1.0, 0.1729], ["C", 0.6667, 0.3333, 0.1729], ["C", 0.8333, 0.6667, 0.1729], ["C", 0.8333, 0.1667, 0.1729], ["Si", 1.0, 0.5, 0.213], ["Si", 0.1667, 0.8333, 0.213], ["Si", 0.0, 0.0, 0.213], ["Si", 0.1667, 0.3333, 0.213], ["Si", 0.3333, 0.6667, 0.213], ["Si", 0.3333, 0.1667, 0.213], ["Si", 0.5, 0.5, 0.213], ["Si", 0.6667, 0.8333, 0.213], ["Si", 0.5, 1.0, 0.213], ["Si", 0.6667, 0.3333, 0.213], ["Si", 0.8333, 0.6667, 0.213], ["Si", 0.8333, 0.1667, 0.213], ["C", 0.1667, 0.6667, 0.2263], ["C", 0.3333, 0.0, 0.2263], ["C", 0.1667, 0.1667, 0.2263], ["C", 0.3333, 0.5, 0.2263], ["C", 0.5, 0.8333, 0.2263], ["C", 0.5, 0.3333, 0.2263], ["C", 0.6667, 0.6667, 0.2263], ["C", 0.8333, 0.0, 0.2263], ["C", 0.6667, 0.1667, 0.2263], ["C", 0.8333, 0.5, 0.2263], ["C", 0.0, 0.8333, 0.2263], ["C", 0.0, 0.3333, 0.2263], ["H", 0.1667, 0.6667, 0.2489], ["H", 0.3333, 0.0, 0.2489], ["H", 0.1667, 0.1667, 0.2489], ["H", 0.3333, 0.5, 0.2489], ["H", 0.5, 0.8333, 0.2489], ["H", 0.5, 0.3333, 0.2489], ["H", 0.6667, 0.6667, 0.2489], ["H", 0.8333, 0.0, 0.2489], ["H", 0.6667, 0.1667, 0.2489], ["H", 0.8333, 0.5, 0.2489], ["H", 0.0, 0.8333, 0.2489], ["H", 0.0, 0.3333, 0.2489], ["Ge", 0.74, 0.545, 0.7746], ["Ge", 0.161, 0.1239, 0.7998], ["Ge", 0.328, 0.4852, 0.9435], ["O", 0.3184, 0.1537, 0.9666], ["O", 0.002, 0.0067, 0.9665], ["Ge", 0.4907, 0.5749, 0.6476], ["O", 0.9862, 0.0434, 0.8138], ["O", 0.0565, 0.2664, 0.8553], ["Ge", 0.8898, 0.5645, 0.836], ["O", 0.6079, 0.0411, 0.9148], ["O", 0.5941, 0.7559, 0.6613], ["O", 0.9122, 0.3818, 0.7146], ["O", 0.8308, 0.6084, 0.8669], ["O", 0.8995, 0.5729, 0.7578], ["O", 0.8073, 0.2793, 0.7701], ["O", 1.0, 0.5118, 0.9655], ["O", 0.1903, 0.1953, 0.6638], ["O", 0.6842, 0.8302, 0.612], ["O", 0.9269, 0.9706, 0.869], ["O", 0.3691, 0.7631, 0.6922], ["O", 0.1756, 0.8414, 0.7169], ["Ge", 0.9044, 0.6905, 0.8994], ["O", 0.6925, 0.4386, 0.712], ["O", 0.1237, 0.1316, 0.7642], ["O", 0.7977, 0.1337, 0.6168], ["O", 0.7342, 0.5443, 0.9191], ["O", 0.3238, 0.1715, 0.6133], ["O", 0.5688, 0.4872, 0.6649], ["O", 0.8425, 0.8084, 0.9187], ["O", 0.8585, 0.3885, 0.8382], ["O", 0.2736, 0.2922, 0.8165], ["Ge", 0.7349, 0.3078, 0.701], ["Ge", 0.1705, 0.535, 0.64], ["O", 0.5984, 0.3629, 0.7692], ["Ge", 0.6404, 0.5533, 0.6981], ["O", 0.5278, 0.1619, 0.8304], ["Ge", 0.2365, 0.3046, 0.8521], ["Ge", 0.922, 0.8706, 0.6829], ["O", 0.8831, 0.1004, 0.9166], ["Ge", 0.1695, 0.6691, 0.9422], ["O", 0.7811, 0.5823, 0.8105], ["Ge", 0.3343, 0.5889, 0.891], ["O", 0.5045, 0.5617, 0.7173], ["O", 0.1717, 0.325, 0.6129], ["O", 0.3755, 0.8565, 0.8181], ["Ga", 0.1579, 0.3337, 0.6795], ["O", 0.1093, 0.0601, 0.9173], ["Ga", 0.6753, 0.6595, 0.9426], ["O", 0.6475, 0.8656, 0.7244], ["O", 0.7553, 0.0722, 0.8401], ["O", 0.237, 0.013, 0.8045], ["Ga", 0.5605, 0.8646, 0.6919], ["O", 0.3104, 0.6442, 0.6146], ["O", 0.0443, 0.3823, 0.6588], ["Ge", 0.773, 0.1651, 0.9308], ["Ga", 0.7109, 0.2115, 0.8361], ["Ge", 0.6596, 0.1691, 0.6347], ["O", 0.1453, 0.678, 0.6576], ["Ge", 0.7231, 0.9306, 0.6423], ["O", 0.1982, 0.5182, 0.9193], ["Ge", 0.4059, 0.0257, 0.8078], ["O", 0.4939, 0.0582, 0.7748], ["O", 0.4687, 0.6267, 0.918], ["O", 0.6789, 0.3186, 0.6139], ["O", 0.047, 0.0003, 0.7057], ["O", 0.3136, 0.5129, 0.6601], ["Ge", 0.9241, 0.0913, 0.844], ["Ge", 0.5707, 0.7014, 0.7434], ["Ge", 0.0956, 0.0011, 0.8804], ["O", 0.6909, 0.6724, 0.7641], ["O", 0.0184, 0.5343, 0.6155], ["Ge", 0.0207, 0.7096, 0.6324], ["O", 0.4903, 0.0059, 0.9654], ["O", 0.4967, 0.5217, 0.965], ["O", 0.2993, 0.692, 0.8671], ["O", 0.1698, 0.8086, 0.9651], ["O", 0.2441, 0.1511, 0.8659], ["Ge", 0.9387, 0.4341, 0.7508], ["O", 0.7902, 0.7266, 0.7015], ["O", 0.1886, 0.347, 0.9657], ["O", 0.9978, 0.6253, 0.9223], ["O", 0.2593, 0.5559, 0.8119], ["O", 0.499, 0.5195, 0.6137], ["O", 0.8275, 0.34, 0.9204], ["O", 0.3516, 0.4674, 0.868], ["O", 0.6158, 0.1642, 0.7233], ["Ge", 0.9269, 0.9851, 0.9336], ["O", 0.1549, 0.3244, 0.7168], ["Ge", 0.2466, 0.6897, 0.8317], ["O", 0.0061, 0.7994, 0.6622], ["Ge", 0.8298, 0.4784, 0.9429], ["O", 0.3336, 0.4146, 0.7648], ["O", 0.8178, 0.6387, 0.9665], ["Ge", 0.6245, 0.2171, 0.7593], ["O", 0.076, 0.6739, 0.8291], ["O", 0.3812, 0.096, 0.9151], ["O", 0.166, 0.84, 0.6125], ["O", 0.7103, 0.2804, 0.6651], ["O", 0.3082, 0.001, 0.6755], ["Ge", 0.281, 0.5399, 0.7755], ["Ge", 0.4374, 0.9803, 0.93], ["O", 0.5098, 0.0252, 0.6153], ["Ge", 0.2222, 0.0237, 0.7065], ["O", 0.3352, 0.3468, 0.9214], ["Ge", 0.1736, 0.1712, 0.6282], ["O", 0.3144, 0.8025, 0.9205], ["O", 0.6921, 0.8223, 0.9633], ["O", 0.3037, 0.6369, 0.9655], ["O", 0.857, 0.6702, 0.6145], ["O", 0.1166, 0.4975, 0.7597], ["O", 0.6371, 0.0099, 0.6615], ["O", 0.33, 0.1883, 0.724], ["O", 0.0183, 0.0216, 0.6132], ["O", 0.8147, 0.1531, 0.9661], ["Ge", 0.2458, 0.8155, 0.6848], ["O", 0.6858, 0.3474, 0.9654], ["Ge", 0.238, 0.27, 0.7411], ["Ge", 0.2941, 0.1771, 0.9316], ["O", 0.8743, 0.9786, 0.6628], ["O", 0.4296, 0.6997, 0.7628], ["O", 0.0775, 0.8339, 0.8855]]}, "definitions": "The barrier for holes is the channel's valence edge less the insulator's, and that for electrons is the insulator's conduction edge less the channel's. By our own rule, the glass's valence edge passes over one filled level for every 20 anions, which in oxides usually puts it 0.2 to 0.7 eV under the highest, and with nitrogen can put it further. Its conduction edge passes over up to as many empty levels that are spread over fewer than ten atoms.", "run_times": ["r²SCAN and HSE06 on the channel's crystal (8 atoms): 8 s on 16 vCPUs (Intel Xeon).", "melt, quench and vibrations of the glass with PET-MAD, 6 runs (115 atoms): 2,161 to 2,364 s each on 4 vCPUs (AMD EPYC).", "r²SCAN relaxation of the glass in the DFT code, 6 runs (115 atoms): 174 to 769 s each on 16 vCPUs (AMD EPYC, Intel Xeon).", "levels of the glass in the DFT code, once with HSE06 and twice with dielectric-dependent PBE0, 6 runs (115 atoms): 509 to 985 s each on 16 vCPUs (AMD EPYC, Intel Xeon).", "melt and quench of the insulator on the channel with PET-MAD, 10 runs (289 atoms): 1,034 to 2,108 s each on 16 vCPUs (AMD EPYC, Intel Xeon).", "r²SCAN relaxation of the stack in the DFT code, 10 runs (385 atoms): 196 to 466 s each on 16 vCPUs (AMD EPYC, Intel Xeon)."]}